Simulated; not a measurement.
{"formula": "Ti6O", "space_group": "P-31m", "property": "electric field gradients and quadrupole couplings", "method": {"name": "r²SCAN", "program": "dft", "known_error": "In our tests on 74 crystals, 83 quadrupole couplings of various elements lay typically 10% from the measured ones, and within 25% four times in five, though small ones can be far off."}, "notes": ["The gradients are for atoms at rest. Vzz is the tensor's principal value of largest size. A coupling is the size of eQVzz/h, for the isotope's tabulated quadrupole moment Q (Stone, IAEA, INDC(NDS)-0833, 2021).", "The remaining notes are on the crystal's structure and ground state.", "A real form can lie above another if it is made at high pressure or temperature. DFT can also misrank two forms, as r²SCAN puts rutile above anatase, and hcp Co above bcc."], "caution": "Some of these results are doubtful; see the notes after them.", "structure": {"cell": {"a": 5.105, "c": 4.724}, "sites": [["Ti", "6k", 0.3306, 0, 0.2603], ["O", "1a", 0, 0, 0]], "relaxed_in": "r²SCAN", "starting_structure": "a calculated one from the Materials Project"}, "values": {"sites": {"Ti": {"Vzz_1e21_V_per_m2": -2.06, "asymmetry": 0.57, "Vzz_axis": "at 23° to its shortest bond (to O)", "isotope": "49Ti", "quadrupole_coupling_size_MHz": 12.3, "highest_NQR_line_MHz": 2.55}, "O": {"Vzz_1e21_V_per_m2": -0.31, "asymmetry": 0.0, "isotope": "17O", "quadrupole_coupling_size_MHz": 0.191, "highest_NQR_line_MHz": 0.057}}}, "ground_state": {"method": "r²SCAN", "program": "dft", "energy_above_hull_meV_per_atom": 12, "magnetic_order": "none"}, "notes_on_the_results": {"notes": ["At O, a coarser mesh of k-points may change the gradient by up to a quarter, or by 0.04 × 10²¹ V/m² where it is small.", "The remaining notes are on the crystal's structure and ground state.", "The crystal lies 12 meV per atom above another structure of this formula, a measured one (COD 1529015) in space group P-31c."]}, "run_times": {"this_property": ["r²SCAN single point with electric field gradients, 2 runs (7 atoms): 13 s (4,352 k-points) and 17 s (2,366 k-points) on 16 vCPUs (Intel Xeon)."]}}